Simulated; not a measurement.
{"material": "amorphous Al₄₆La₂₄Y₁₉B₁₁ oxynitride with 41% N", "family": "silicate glasses and oxynitrides", "design": {"base": "Al", "second": "B", "second_percent": 11, "third": "Y", "third_percent": 19, "fourth": "La", "fourth_percent": 24, "nitrogen": 41}, "nominal_atomic_percent": {"Al": 20.49, "B": 4.9, "La": 10.69, "N": 22.74, "O": 32.72, "Y": 8.46}, "method": "One cell of this glass, which learned potentials quenched from the melt and DFT then relaxed. One cell's values scatter about the glass's. Springs kept the hot anions from pairing. So fast a quench leaves more disorder than a real glass has, and the composition may really crystallise or unmix. VASP then calculated the cells in r²SCAN+rVV10 at one k-point, without spin. A cell counts as relaxed if no force is over 0.15 eV/Å. A learned potential proposes how the ions follow a strain or a field, and directions in which it slides are pinned. That can leave one cell's modulus a fifth too high. The moduli are Voigt's averages, an upper bound. Neighbours are counted within 1.32 times the cation's usual distance to its three nearest anions, and their means are over the cations. The mean bond length averages each kind of bond's median. The formation energy is from the elements' crystals and molecules, whose runs had their own cutoff and k-meshes, with no correction. The electrons' responses are plain r²SCAN's. The spectrum is of independent electrons on a finer mesh, with the empty bands raised by HSE06's shift. Tauc's line is fitted where α is 30,000 to 200,000 per cm, and no gap is given where it ends well below the cells' lowest transitions. The index is at 633 nm, from ε∞ in a finite field, with that spectrum's dispersion.", "check_against_measurements": {"summary": "Against measurements on dense films and bulk glasses of oxides and oxynitrides, this method's mean error, and its root-mean-square error in a change, were: density 1% low and 5% (45 cases); Young's modulus 18% low and 21% (29 cases); index 1% high and 3% (34 cases); dielectric constant κ 3% low and 37% (76 cases); Tauc gap 13% low and 23% (31 cases, and 1 with no value). Over amorphous materials of all sorts, they were 1% high and 2% for 50 bond lengths, and 1% high and 13% for 53 coordination numbers. No formation energy or thermal conductivity was compared.", "properties": {"density": {"bar": "met", "least_change_taken_as_resolved": "12%"}, "Young's modulus": {"bar": "missed, with an error in a change of 21% (23% among films), against a bar of 11% and 64% for predicting no change", "least_change_taken_as_resolved": "26%"}, "refractive index": {"bar": "missed, with an error in a change of 4.1% among films, against a bar of 3.5% and 19% for predicting no change", "least_change_taken_as_resolved": "7%"}, "dielectric constant κ": {"bar": "missed, with an error in a change of 37% (45% among films), against a bar of 15% and 90% for predicting no change", "least_change_taken_as_resolved": "57%"}, "Tauc gap": {"bar": "missed, with an error in a change of 23%, against a bar of 9% and 39% for predicting no change", "least_change_taken_as_resolved": "26%"}, "mean bond length": {"bar": "missed, with an error in a change of 2.7% among films, against a bar of 2% and 22% for predicting no change", "least_change_taken_as_resolved": "4%"}, "mean coordination number": {"bar": "missed, with an error in a change of 13% (15% among films), against a bar of 10% and 69% for predicting no change", "least_change_taken_as_resolved": "17%"}}}, "caution": "Some of these results are doubtful; see the notes after them.", "atoms_in_the_cell": {"Al": 21, "B": 5, "La": 11, "N": 23, "O": 33, "Y": 8}, "density_g_per_cm3": 4.465, "youngs_modulus_gpa": 103.283, "mean_coordination": 4.844, "mean_bond_length_angstrom": 2.145, "formation_energy_ev_per_atom": -2.555, "static_dielectric_constant": 15.877, "refractive_index": 2.045, "tauc_gap_ev": 4.009, "bulk_modulus_gpa": 104.041, "shear_modulus_gpa": 38.696, "electronic_dielectric_constant": 4.023, "hse06_gap_between_levels_at_gamma_ev": 3.572, "failures": [], "structure_from_the_learned_potential": {"cubic_cell_side_angstrom": 11.143, "positions_angstrom": {"Al": [[7.241, 1.524, 10.553], [7.327, 0.378, 2.269], [5.176, 8.4, 10.788], [5.436, 5.387, 5.167], [7.671, 9.912, 5.031], [5.804, 7.104, 7.976], [4.835, 4.044, 7.506], [1.361, 3.38, 8.336], [1.052, 4.676, 5.697], [5.271, 10.802, 0.298], [2.256, 10.603, 10.784], [0.606, 0.079, 4.747], [5.246, 5.831, 1.822], [6.814, 8.654, 2.114], [5.356, 2.705, 1.722], [10.337, 2.851, 4.756], [8.153, 9.814, 11.031], [10.37, 5.457, 3.284], [1.22, 0.521, 7.988], [9.43, 8.986, 2.886], [3.228, 6.546, 6.593]], "B": [[9.105, 7.035, 1.532], [6.638, 2.317, 8.1], [5.462, 11.045, 5.683], [9.806, 11.037, 3.755], [7.069, 7.178, 4.492]], "La": [[3.311, 9.555, 7.582], [0.904, 8.158, 1.31], [3.975, 8.871, 3.884], [9.037, 5.835, 6.642], [1.716, 1.882, 2.04], [7.301, 2.566, 5.119], [3.266, 1.892, 5.629], [0.715, 8.031, 5.028], [8.532, 3.249, 1.752], [10.61, 0.669, 10.734], [7.405, 5.315, 10.153]], "N": [[9.005, 5.815, 0.83], [2.178, 7.671, 3.054], [6.433, 9.701, 10.411], [8.27, 0.442, 0.619], [6.698, 2.002, 2.849], [4.911, 5.876, 6.894], [7.448, 1.293, 8.695], [4.189, 10.791, 5.534], [8.496, 8.508, 1.268], [10.263, 1.132, 4.216], [9.921, 7.209, 2.773], [0.229, 1.923, 8.608], [5.465, 1.522, 0.116], [2.987, 8.171, 5.803], [0.816, 10.667, 6.481], [7.197, 5.986, 5.009], [9.358, 3.996, 3.709], [10.645, 7.521, 7.155], [6.846, 8.432, 4.012], [10.8, 9.919, 3.694], [3.783, 9.645, 11.064], [8.44, 10.544, 3.454], [6.757, 0.172, 5.812]], "O": [[5.556, 8.803, 7.592], [2.989, 3.432, 7.52], [9.393, 3.131, 6.26], [7.114, 3.6, 7.753], [1.213, 10.336, 9.28], [2.559, 6.771, 8.232], [5.19, 3.648, 5.543], [2.071, 0.643, 3.939], [9.785, 4.953, 9.194], [0.54, 4.6, 7.345], [5.302, 2.171, 7.765], [5.999, 10.267, 1.976], [3.658, 5.756, 1.094], [0.979, 3.114, 4.94], [8.134, 3.096, 10.507], [11.063, 5.766, 4.916], [0.927, 10.472, 0.841], [1.759, 4.081, 9.907], [5.733, 7.518, 1.277], [1.059, 6.602, 10.768], [8.517, 9.466, 6.499], [10.824, 2.599, 0.838], [2.962, 0.814, 7.966], [6.12, 4.38, 1.333], [5.16, 7.021, 9.709], [0.632, 4.999, 2.219], [3.71, 2.994, 2.384], [2.575, 5.411, 5.358], [7.477, 6.642, 8.216], [4.824, 5.958, 3.57], [2.445, 1.207, 10.989], [9.145, 9.928, 9.547], [4.782, 4.228, 9.35]], "Y": [[0.458, 6.369, 8.667], [3.314, 5.697, 10.103], [9.315, 2.891, 8.405], [3.859, 2.18, 9.599], [7.136, 10.206, 8.161], [11.05, 4.709, 0.129], [10.333, 9.546, 7.689], [2.617, 5.48, 3.024]]}}, "structure_relaxed_by_dft": {"cubic_cell_side_angstrom": 11.133, "positions_angstrom": {"Al": [[7.241, 1.523, 10.544], [7.318, 0.376, 2.26], [5.175, 8.383, 10.767], [5.421, 5.366, 5.158], [7.636, 9.906, 5.023], [5.801, 7.097, 7.971], [4.851, 4.028, 7.506], [1.362, 3.374, 8.32], [1.073, 4.666, 5.698], [5.264, 10.787, 0.293], [2.245, 10.578, 10.782], [0.605, 0.073, 4.739], [5.236, 5.822, 1.812], [6.798, 8.647, 2.102], [5.359, 2.703, 1.712], [10.337, 2.847, 4.757], [8.153, 9.805, 11.024], [10.359, 5.448, 3.285], [1.221, 0.519, 7.989], [9.394, 8.976, 2.915], [3.243, 6.536, 6.579]], "B": [[9.096, 7.034, 1.556], [6.628, 2.304, 8.099], [5.452, 11.049, 5.697], [9.78, 11.03, 3.774], [7.032, 7.166, 4.486]], "La": [[3.287, 9.535, 7.573], [0.857, 8.129, 1.319], [3.959, 8.921, 3.871], [9.037, 5.847, 6.634], [1.723, 1.89, 2.048], [7.298, 2.564, 5.099], [3.262, 1.894, 5.626], [0.721, 8.021, 5.008], [8.528, 3.252, 1.755], [10.595, 0.673, 10.723], [7.397, 5.314, 10.139]], "N": [[9.024, 5.829, 0.826], [2.179, 7.691, 3.038], [6.435, 9.683, 10.406], [8.264, 0.44, 0.614], [6.707, 2.006, 2.84], [4.92, 5.865, 6.889], [7.45, 1.287, 8.692], [4.174, 10.8, 5.551], [8.5, 8.515, 1.28], [10.246, 1.132, 4.236], [9.877, 7.197, 2.822], [0.225, 1.921, 8.596], [5.467, 1.519, 0.117], [3.009, 8.158, 5.776], [0.831, 10.658, 6.476], [7.179, 5.966, 4.991], [9.362, 3.979, 3.698], [10.664, 7.526, 7.142], [6.835, 8.423, 3.998], [10.771, 9.901, 3.716], [3.784, 9.63, 11.028], [8.417, 10.547, 3.461], [6.75, 0.18, 5.824]], "O": [[5.545, 8.793, 7.591], [2.986, 3.436, 7.509], [9.376, 3.152, 6.249], [7.086, 3.604, 7.754], [1.198, 10.328, 9.273], [2.569, 6.781, 8.206], [5.177, 3.626, 5.542], [2.069, 0.606, 3.913], [9.762, 4.964, 9.171], [0.539, 4.596, 7.337], [5.288, 2.156, 7.775], [5.986, 10.262, 1.973], [3.651, 5.748, 1.084], [0.99, 3.1, 4.941], [8.149, 3.09, 10.493], [11.08, 5.749, 4.901], [0.906, 10.441, 0.837], [1.752, 4.084, 9.886], [5.741, 7.493, 1.262], [1.078, 6.599, 10.748], [8.507, 9.438, 6.469], [10.831, 2.593, 0.836], [2.954, 0.818, 7.986], [6.116, 4.377, 1.311], [5.17, 6.999, 9.698], [0.623, 5.025, 2.201], [3.715, 2.988, 2.384], [2.592, 5.407, 5.349], [7.476, 6.646, 8.203], [4.821, 5.922, 3.555], [2.435, 1.191, 11.001], [9.14, 9.908, 9.532], [4.78, 4.224, 9.35]], "Y": [[0.47, 6.368, 8.657], [3.306, 5.706, 10.086], [9.303, 2.897, 8.392], [3.838, 2.187, 9.603], [7.132, 10.188, 8.154], [11.037, 4.705, 0.117], [10.315, 9.546, 7.669], [2.611, 5.493, 3.019]]}}, "notes_on_the_results": {"known_limit": "Over the 6 cells of amorphous Al₄₆La₂₄Y₁₉B₁₁ oxynitride with 41% N, 9 of the 30 B atoms have only two neighbours. The learned potential's fast quench often leaves such atoms, so boron's coordination here, and the properties that depend on it, needn't be a real glass's."}, "run_times": ["melt and quench on the learned potential PET-MAD-S 1.6 (with VASP's single points, to correct its pressure), 6 runs (101 atoms): 5,597 to 9,266 s each on 4 vCPUs (AMD EPYC, Intel Xeon).", "r²SCAN+rVV10 relaxation in VASP, 6 runs (101 atoms): 414 to 1,447 s each on 16 vCPUs (AMD EPYC).", "r²SCAN response to a field in VASP, 4 runs (101 atoms): 1,700 to 3,010 s each on 16 vCPUs (AMD EPYC).", "r²SCAN+rVV10 force constants in VASP, 4 runs (101 atoms): 809 to 1,157 s each on 16 vCPUs (AMD EPYC, Intel Xeon).", "r²SCAN+rVV10 elastic constants in VASP, 6 runs (101 atoms): 821 to 1,356 s each on 16 vCPUs (AMD EPYC, Intel Xeon).", "HSE06 levels in VASP, 4 runs (101 atoms): 262 to 534 s each on 16 vCPUs (AMD EPYC).", "r²SCAN optical spectrum in VASP, 4 runs (101 atoms): 910 to 1,420 s each on 16 vCPUs (AMD EPYC)."]}